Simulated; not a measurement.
{"formula": "In2S3", "space_group": "I4_1/amd", "property": "Seebeck coefficient against doping and temperature", "of": {"carriers": "holes"}, "method": {"name": "Boltzmann equation at a constant relaxation time, on r²SCAN's bands with spin–orbit coupling", "program": "The DFT code and BoltzTraP2 26.3.1", "known_error": "In our only tests with gaps over 1 eV in r²SCAN, on three oxides and TiCoSb, whose gaps reach 2.2 eV, it fell short of all 14 measured coefficients, typically by a third. Our checks add no k-points between the lines that a note describes, so a value can occasionally be off by several times what they show, above all where many bands cross near an edge, as in a supercell."}, "notes": ["Each mass is that of one parabolic band with as many holes and the same conductivity or Seebeck coefficient.", "While one sign of carrier conducts, the coefficient depends on how the relaxation time changes with energy, and not on its length. The second set of values has scattering in proportion to the density of states, which in doped crystals missed measurements by more, nearly always falling short, and sometimes had the wrong sign.", "The highest power factor is sought among the dopings of 10¹⁷ to 10²¹ per cm³ that give the coefficient the carriers' own sign, and leave the Fermi level within 0.5 eV of the gap.", "Doping only moves the Fermi level in the static crystal's bands, which is crude at 10²¹ per cm³. Phonon drag and polarons are left out, and whether the crystal can be so doped or so heated isn't calculated.", "The remaining notes are on the crystal's structure and ground state.", "The gap in r²SCAN is typically 20 to 30% too narrow, by our tests."], "caution": "Some of these results are doubtful; see the notes after them.", "values": {"net_doping_per_cm3": [1e+18, 1e+19, 1e+20, 1e+21], "seebeck_coefficient_microvolt_per_K": {"300 K": [632, 434, 234, 37], "600 K": [683, 484, 286, 92], "900 K": [721, 527, 329, 138]}, "seebeck_coefficient_with_scattering_by_density_of_states_microvolt_per_K": {"300 K": [629, 430, 231, 21], "600 K": [667, 468, 268, 59], "900 K": [514, 496, 299, 96]}, "seebeck_coefficient_by_axis_microvolt_per_K": {"a": {"300 K": [632, 433, 234, 36], "600 K": [681, 482, 284, 88], "900 K": [717, 522, 324, 131]}, "c": {"300 K": [null, null, null, null], "600 K": [null, null, null, null], "900 K": [null, null, null, null]}}, "conductivity_over_relaxation_time_1e18_per_ohm_m_s": {"300 K": [0.018, 0.18, 1.7, 12], "600 K": [0.013, 0.13, 1.3, 9.1], "900 K": [0.0091, 0.09, 0.88, 6.9]}, "conductivity_over_relaxation_time_by_axis_1e18_per_ohm_m_s": {"a": {"300 K": [0.027, 0.27, 2.6, 18], "600 K": [0.019, 0.19, 1.9, 13], "900 K": [0.013, 0.13, 1.3, 9.9]}, "c": {"300 K": [null, null, null, null], "600 K": [null, null, null, null], "900 K": [null, null, null, null]}}, "undoped_seebeck_coefficient_microvolt_per_K": {"900 K": -665}, "undoped_seebeck_coefficient_with_scattering_by_density_of_states_microvolt_per_K": {"900 K": -736}, "undoped_seebeck_coefficient_by_axis_microvolt_per_K": {"a": {"900 K": -621}, "c": {"900 K": -780}}, "undoped_conductivity_over_relaxation_time_1e18_per_ohm_m_s": {"900 K": 0.0017}, "undoped_conductivity_over_relaxation_time_by_axis_1e18_per_ohm_m_s": {"a": {"900 K": 0.0019}, "c": {"900 K": 0.0014}}, "undoped_carriers_of_each_sign_per_cm3": {"900 K": 1.4e+16}, "fermi_level_below_the_valence_band_top_eV": {"300 K": [-0.14, -0.08, -0.02, 0.1], "600 K": [-0.33, -0.21, -0.09, 0.07], "900 K": [-0.54, -0.36, -0.18, 0.03]}, "conductivity_mass_in_electron_masses": {"300 K": [1.6, 1.6, 1.6, 2.4], "600 K": [2.2, 2.2, 2.2, 3.1], "900 K": [3.1, 3.1, 3.2, 4.1]}, "seebeck_mass_in_electron_masses": {"300 K": [2.9, 2.9, 2.8, 1.2], "600 K": [2.2, 2.2, 2.1, 1.6], "900 K": [2.0, 2.0, 2.0, 1.8]}, "highest_power_factor_over_relaxation_time_1e10_W_per_m_K2_s": {"300 K": 10, "600 K": 13, "900 K": 15}, "doping_at_that_power_factor_per_cm3": {"300 K": 2e+20, "600 K": 3e+20, "900 K": 5e+20}, "seebeck_coefficient_at_that_power_factor_microvolt_per_K": {"300 K": 184, "600 K": 190, "900 K": 193}, "gap_of_these_bands_eV": 1.4}, "structure": {"origin_choice": 2, "cell": {"a": 7.678, "c": 32.653}, "sites": [["In", "8c", 0, 0, 0], ["In", "8e", 0, 0.25, 0.2045], ["In", "16h", 0, 0.018, 0.6679], ["S", "16h", 0, 0.0066, 0.7493], ["S", "16h", 0, 0.0118, 0.0778], ["S", "16h", 0, 0.0217, 0.4129]], "relaxed_in": "r²SCAN", "starting_structure": "a measured one from the Crystallography Open Database"}, "ground_state": {"method": "r²SCAN", "program": "dft", "energy_above_hull_meV_per_atom": 0, "magnetic_order": "none"}, "notes_on_the_results": {"notes": ["The bands have a gap of 1.40 eV, against a gap of 1.40 eV without spin–orbit coupling.", "The sums count the calculated bands' states within 1.2 eV of the band edges, with BoltzTraP2's limit on the Fermi function's argument (fd._FD_XMAX) set to 60. For the second set, our script finds the mean squared velocity at each energy in bins of 0.005 meV, on up to eight randomly shifted k-meshes.", "BoltzTraP2 interpolated the bands from 105 k-points that symmetry leaves distinct, and misses further points near the edges by about 4 meV. The crystal's lattice planes lie up to 16.3 Å apart, so each k-point near a band edge was put on a line of 12 across the zone, at right angles to those planes. As a check, the sums were repeated with lines of half as many, and with a Fourier series that is smoother from one line to the next, each time with other random shifts. That changes the given tables of Seebeck coefficients and conductivities by 4% or less, with a coefficient's size taken as at least 86 μV/K and at most 500. Any that it changes by over 5%, or doesn't give, is null, as is an axis's coefficient wherever its conductivity is. So is any mass or power factor that rests on one, or itself changes by over 10%, or whose best doping isn't settled.", "At 900 K and light doping, the undoped crystal's own electrons and holes shrink the second set's values. Those values then hang on the gap.", "The undoped values hang on the gap, and the coefficient above all on the assumption that electrons and holes have the same relaxation time. At 900 K they hold only for a perfect crystal, since a real one's defects can outnumber so few carriers. At 300 and 600 K so few carriers cross the gap that they aren't given.", "The values without an axis are for grains of all orientations side by side. It can conduct under 5% as well along c as it does at best, so the coefficient there is of little use, and a few carriers of the other sign can set it."]}, "run_times": {"this_property": ["r²SCAN+SOC single point with band energies, 3 runs (40 atoms, 9 k-points): from 24 s (bands at 7 k-points) to 2.5 min (bands at 58 k-points) on 16 vCPUs (AMD EPYC), summing to 3.7 min.", "r²SCAN+SOC single point with band energies (40 atoms, 9 k-points, bands at 62 k-points): 5.8 min on 16 vCPUs (Intel Xeon).", "BoltzTraP2, band interpolation and Boltzmann transport, 3 runs (40 atoms, 31 bands): from 21 s (61 irreducible k-points) to 24 s (105 irreducible k-points) on 4 vCPUs (AMD EPYC), summing to 67 s.", "Together these used 2.6 vCPU-hours."]}}